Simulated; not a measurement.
{"formula": "Ag2TeS3", "space_group": "Cmc2_1", "property": "Bader charges", "method": {"name": "r²SCAN+rVV10, with Bader's analysis of the density", "program": "our DFT code", "known_error": "In our tests on over 100 crystals, our DFT code's and VASP's mean charges of an element differed by 0.01 e in the median, and by about 0.3 e at most, in perchlorates, where our DFT code's match a calculation with all the electrons."}, "notes": ["A Bader charge is not an oxidation state: in a salt it's usually smaller, and in an alloy it also counts how the atoms share the space.", "Our own script averages the atoms' charges, and gives any maximum of the density on a bond between two like atoms of a non-metal or metalloid to those atoms.", "The values leave out spin–orbit coupling.", "The remaining notes are on the crystal's structure and ground state.", "r²SCAN+rVV10 puts Cu's and Ag's filled d levels too high, so such a compound's gap is typically 0.6 to 1.1 eV too narrow, and can close."], "caution": "The crystal's structure or ground state is in some doubt; see the notes after the results.", "structure": {"cell": {"a": 11.06, "b": 8.575, "c": 6.36}, "sites": [["Ag", "8b", 0.1581, 0.1452, 0], ["Te", "4a", 0, 0.2896, 0.4658], ["S", "4a", 0, 0.3168, 0.838], ["S", "8b", 0.1772, 0.1384, 0.4011]], "relaxed_in": "r²SCAN+rVV10", "starting_structure": "a calculated one from the Alexandria database"}, "values": {"mean_charges_e": {"Ag": 0.44, "Te": 1.15, "S": -0.68}, "mean_basin_volumes_Å3": {"Ag": 21.9, "Te": 27.3, "S": 26.6}}, "ground_state": {"method": "r²SCAN+rVV10", "program": "our DFT code", "energy_above_hull_meV_per_atom": 56, "magnetic_order": "none"}, "notes_on_the_results": {"notes": ["The remaining notes are on the crystal's structure and ground state.", "The crystal lies 56 meV per atom above another structure of this formula, a measured one (COD 1509712) in space group Cc."]}, "run_times": {"this_property": ["Our DFT code, r²SCAN+rVV10 single point with Bader charges (12 atoms, 144 k-points): 37 s on 4 vCPUs (AMD EPYC)."]}}